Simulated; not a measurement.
{"formula": "Sc2W3O12", "space_group": "Pbcn", "property": "point defect", "of": {"defect": "Nb on W's site", "site": ["W", "8d", 0.1444, 0.3959, 0.3809]}, "method": {"name": "DD-RSH-CAM supercell at one k-point, with the atoms held where r²SCAN left them after a search in PBEsol, and corrected for its size", "program": "VASP 6.6.1, with our DFT code for the band gap and the permittivities, and pydefect 0.10.1 for the correction", "known_error": "Four deep acceptors' levels were 0.4 to 1.2 eV deeper than measured."}, "notes": ["Where Nb has a partly filled d or f shell, its levels are less sure, since its structures and spins come from semilocal functionals, and a hybrid too can misplace such a shell.", "Only the nearest neighbours are listed, so longer bonds may be left out.", "The remaining notes are on the crystal's structure and ground state.", "In a wide-gap oxide of Ti, V, Nb, Ta, Mo or W, the gap in r²SCAN is typically 0 to 15% below the measured edge of absorption, by our tests."], "caution": "Some of these results are doubtful; see the notes after them.", "values": {"host_band_gap_eV": 8.26, "stable_charges": [2, -1], "further_charges_may_be_stable": true, "transition_levels": [{"charges": "+2/-1", "above_valence_band_eV": 3.09, "below_conduction_band_eV": 5.17}]}, "structure": {"cell": {"a": 13.365, "b": 9.621, "c": 9.718}, "sites": [["Sc", "8d", 0.119, 0.2493, 0.0342], ["W", "4c", 0, 0.9755, 0.25], ["W", "8d", 0.1444, 0.3959, 0.3809], ["O", "8d", 0.0275, 0.3216, 0.4247], ["O", "8d", 0.0604, 0.1301, 0.8742], ["O", "8d", 0.0904, 0.0828, 0.1689], ["O", "8d", 0.1397, 0.4219, 0.9081], ["O", "8d", 0.1692, 0.3634, 0.2044], ["O", "8d", 0.2392, 0.3212, 0.4853]], "relaxed_in": "r²SCAN", "starting_structure": "a measured one from the Crystallography Open Database"}, "ground_state": {"method": "r²SCAN", "program": "our DFT code", "energy_above_hull_meV_per_atom": 0, "magnetic_order": "none"}, "notes_on_the_results": {"notes": ["Charges from +3 to −1 were calculated, in a supercell of 68 atoms whose images lie 9.6 Å apart. There, at one mean-value k-point, away from Γ, VASP relaxed 22 defect structures with PBEsol, and then, with r²SCAN, the best at each charge that the defect held. A relaxation stops, often at its first step in the second functional, once it is predicted to gain under 4 meV more in the first or 8 meV in the second, and that gain is counted. One that runs out of steps may have up to 50 meV left. The size correction (after Kumagai and Oba) uses a static permittivity of 7.2 to 7.7 by axis. Of two sites it is on the one that is lowest at a charge of −1, by 0.04 eV in PBEsol. Its other charges were started only there, and on another site its levels may differ.", "VASP then ran DD-RSH-CAM on five of the defect's structures and on the perfect cell, with the atoms held. Those are the states that were stable in r²SCAN or might become so, with any other spin that lay lowest in PBEsol but that neither of the two could hold, and the hybrid hasn't tested any other charge. The valence-band top is the perfect cell's highest level, moved by r²SCAN's step from its k-point to the true top, and the gap of 8.3 eV is DD-RSH-CAM's by our DFT code. These values leave out spin–orbit coupling, which hardly changes the ground state's gap. DD-RSH-CAM's share of exact exchange falls from 100% at short range to 33% at long range, which is the inverse of the crystal's electronic permittivity, and is half way between at 0.4 Å. Where a band edge is made of d levels whose shell isn't full, DD-RSH-CAM's gap can be far too wide: by 1 to 3 eV in the monoxides from MnO to NiO (Liu et al., 2020, J. Phys.: Condens. Matter 32, 015502). In our tests it is 0.7 eV too wide in TiO₂, whose shell is empty, and in LiCoO₂, whose cobalt has no moment, it is 6.5 eV where HSE06 gives 4.2.", "As the Fermi level rises through the gap, the defect's charge goes from +2 to −1. (+2/−1) lies 3.09 eV above the valence-band top and 5.17 eV below the conduction-band bottom. It takes more than one electron at once (negative U), and there the charge +1 lies 0.08 eV higher and 0 lies 0.15 eV higher.", "Counting from the valence-band top, the study from r²SCAN's energies, in HSE06's gap of 5.7 eV, has (+2/−1) at 1.44 eV. That puts (+2/−1) 4.31 eV below HSE06's conduction-band bottom.", "At a charge of −1, it has 4 O at 1.86 Å, where W had 4 O at 1.77 Å. At a charge of +2, with one unpaired electron and 95% of the atoms' spin on two O, it has 5 O at 1.78 to 2.16 Å, where W had 4 O at 1.77 Å, and lies 1.7 Å off the site, and one O atom has moved 2.1 Å off its site, and two O have formed a bond of 1.38 Å.", "At a charge of 0, DD-RSH-CAM leaves a force of 3.9 eV/Å, net of any in the perfect cell, on an atom of a localised state that misses being stable by 0.15 eV, so that state might gain up to some tenths of an eV by relaxing."]}, "run_times": {"this_property": ["Our DFT code, r²SCAN DFPT permittivity and Born charges with their ground state (68 atoms, 8 k-points, further k-points of its own for the field's response): 2.1 min on 16 vCPUs (AMD EPYC).", "Our DFT code, RPA@r²SCAN dielectric matrix at one q-point with its ground state (68 atoms, 1 k-point, 5,212 empty bands, 100 eV screening cutoff): 11 min on 16 vCPUs (AMD EPYC).", "Our DFT code, DD-RSH-CAM single point (68 atoms, 4 k-points): 5.3 min on 32 vCPUs (AMD EPYC).", "Our DFT code, DD-RSH-CAM's screened stand-in single point with band energies (68 atoms, 4 k-points, bands at 3 k-points): 11 min on 32 vCPUs (AMD EPYC).", "Our DFT code, r²SCAN single point (68 atoms, 8 k-points): 11 s on 16 vCPUs (AMD EPYC).", "Our DFT code, HSE06 single point with band energies (68 atoms, 4 k-points, bands at 3 k-points): 7.9 min on 32 vCPUs (Intel Xeon).", "Our DFT code, r²SCAN single point with band energies (68 atoms, 3×3×3 k-mesh, bands at 4 k-points): 22 s on 16 vCPUs (AMD EPYC).", "Our DFT code, r²SCAN DFPT Γ-point phonons, permittivity and Born charges with their ground state (68 atoms, 8 k-points, further k-points of its own for the field's response): 5.4 min on 16 vCPUs (AMD EPYC).", "pydefect, finite-size charge corrections, 27 runs: 2 to 3 s each on 4 vCPUs, summing to 60 s.", "Its runs, timed or not, include those on the perfect crystal, and the semilocal search for the defect's structures."]}}